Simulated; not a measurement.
{"formula": "Ti", "space_group": "P6_3/mmc", "property": "sound speeds, the Debye temperature, and rough estimates of the thermal conductivity", "method": {"name": "Christoffel's equation for sound, starting from the crystal as relaxed in OFR2", "program": "VASP 6.6.1", "run_in": "OFR2", "by_quantity": ["Debye temperature, longitudinal speed of sound, transverse speed of sound: OFR2, from the elastic constants"], "in_general": "The elastic constants, from strained cells in the ground state's own method, give the speeds and the Debye temperature. Cahill's model gives the conductivity of a glass, and Slack's formula a rough one for the crystal, with no scattering calculated and the anharmonicity guessed from Poisson's ratio. In our test on 51 measured crystals, with r²SCAN's elastic constants, Slack's was typically off by a factor of 2.6, either way. The ground state's own program gives the stresses. Our own scripts fit the elastic constants to them, and apply the published formulas."}, "structure": {"cell": {"a": 2.917, "c": 4.619}, "sites": [["Ti", "2c", "1/3", "2/3", 0.25]], "relaxed_in": "OFR2", "starting_structure": "a measured one from the Crystallography Open Database"}, "values": {"longitudinal_sound_speed_of_a_polycrystal_in_km/s": 6.48, "shear_sound_speed_of_a_polycrystal_in_km/s": 3.46, "Debye_mean_of_the_sound_speeds_in_km/s": 3.87, "highest_sound_speed_in_any_direction_in_km/s": 6.67, "lowest_sound_speed_in_any_direction_in_km/s": 3.36, "acoustic_impedance_of_a_polycrystal_in_MRayl": 30.3, "Debye_temperature_from_the_elastic_constants_in_K": 448, "least_lattice_thermal_conductivity_at_300_K_by_Cahill's_model_in_W/(m_K)": 0.97, "lattice_thermal_conductivity_at_300_K_by_Slack's_formula_in_W/(m_K)": null}, "notes_on_the_results": {"notes": ["Sound, from the elastic constants by VASP's OFR2: in a polycrystal 6.48 km/s lengthwise and 3.46 in shear, from a bulk modulus of 121 GPa, a shear modulus of 56.0 GPa and a density of 4.67 g/cm³. Its acoustic impedance is 30.3 MRayl.", "The three waves' speeds in km/s are 6.51, 3.44 and 3.36 along a; 6.67, 3.36 and 3.36 along c. Over all directions they range from 3.36 to 6.67.", "Debye temperature: 448 K, from a mean speed of 3.87 km/s, which is over the single crystal's directions and weights the slowest waves most.", "Cahill's model gives 0.97 W/(m K) at 300 K for the conductivity that its lattice would have as a glass, which is roughly the least that it could have.", "In OFR2 it is a metal, whose electrons carry and scatter heat, so Slack's estimate is left out."]}, "run_times": {"this_calculation": ["The learned potential PET-OMat, finite-difference Hessian to precondition DFT's relaxation, 4 runs (2 atoms): 1 to 11 s each on 4 vCPUs (AMD EPYC), summing to 23 s.", "VASP, OFR2 relaxation in a fixed cell for the elastic constants, 2 runs (2 atoms, 14,112 k-points, 1 step): 83 s to 1.7 min each on 16 vCPUs (AMD EPYC).", "VASP, OFR2 relaxation in a fixed cell for the elastic constants, 2 runs (2 atoms, 14,112 k-points): 8.4 min (3 steps) and 14 min (4 steps) on 32 vCPUs (AMD EPYC).", "Together these used 13 vCPU-hours."]}}